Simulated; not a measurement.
{"formula": "Ba3RuO6", "space_group": "P2_1/c", "property": "orbital make-up of the electronic states", "method": {"name": "r²SCAN, with Löwdin's projections of the states", "program": "our DFT code", "known_error": "In our tests on 61 crystals, our DFT code and VASP agreed within 0.05 eV on a centre and 1 point on a share nine times in ten, but another choice of orbitals often changes a share by 10 to 60% of itself, and typically moves a centre by 0.1 eV, or by 0.3 for an early metal's d and 0.7 for a metal's p."}, "notes": ["Our DFT code projects the states on free atoms' orbitals, made orthogonal by Löwdin's method, and our own script averages over energy, so counts and shares are approximate.", "A shell's centre is the mean energy of the middle 80% of its filled states, over all its element's atoms, and its marks are the means around their 10% and 90% points. Its count includes its share of the bonds, so a formally empty shell has one too.", "What a shell has below the lowest energy that is counted, as in the 2s bands of N, O and F, is left out, so its count can be short.", "Energies are from the valence-band top, and states are counted down to −12 eV, or −17 for Ba 5p. A shell may have gaps between its marks, so its centre is a mean and needn't be a level. Weight in a distant band can pull a mark far out, and the centre too.", "The shares of the highest filled and the lowest empty state are means over any states that are degenerate with them. Those within 0.3 eV can differ, since a flatter band nearby can outweigh that state.", "The rest of the states lies in shells that aren't named, such as most elements' outer s, or in no orbital, as between the atoms. Most metals' empty p shells aren't projected on, so their neighbours' counts and shares take in part of that weight.", "The empty d shell of Ba is projected on for the shares, and not for the counts.", "The d shell of Ba is wide enough to take in part of the neighbours' states, so its weight in the filled states can be too high.", "These states are calculated without spin–orbit coupling, which would split Ba 5p.", "The remaining notes are on the crystal's structure and ground state.", "r²SCAN can choose the wrong magnetic order, or give one to a crystal that really has none."], "caution": "The crystal's structure or ground state is in some doubt; see the notes after the results.", "values": {"filled_shells": {"Ba 5p": {"electrons_per_atom": 5.8, "centre_eV": -11.36, "lower_mark_eV": -11.8, "upper_mark_eV": -10.1}, "Ru 4d": {"electrons_per_atom": 5.4, "centre_eV": -4.64, "lower_mark_eV": -5.5, "upper_mark_eV": -0.8}, "O 2p": {"electrons_per_atom": 5.1, "centre_eV": -2.32, "lower_mark_eV": -5.1, "upper_mark_eV": -0.9}}, "shares_within_0.3_eV_of_the_valence_band_top_percent": {"O 2p": 50, "Ru 4d": 39, "Ba 5d": 7, "the rest": 4}, "shares_within_0.3_eV_of_the_conduction_band_bottom_percent": {"O 2p": 51, "Ru 4d": 40, "Ba 5d": 5, "the rest": 4}, "shares_of_the_highest_filled_state_percent": {"O 2p": 53, "Ru 4d": 38, "Ba 5d": 6, "the rest": 4}, "shares_of_the_lowest_empty_state_percent": {"O 2p": 48, "Ru 4d": 42, "Ba 5d": 6, "the rest": 4}}, "structure": {"cell": {"a": 6.272, "b": 6.115, "c": 10.46, "beta": 123.67}, "sites": [["Ba", "2a", 0, 0, 0], ["Ba", "4e", 0.2732, 0.0251, 0.7568], ["Ru", "2d", 0.5, 0, 0.5], ["O", "4e", 0.2069, 0.0136, 0.294], ["O", "4e", 0.324, 0.7034, 0.0553], ["O", "4e", 0.3666, 0.2403, 0.553]], "relaxed_in": "r²SCAN", "starting_structure": "a calculated one from the Alexandria database"}, "ground_state": {"method": "r²SCAN", "program": "our DFT code", "energy_above_hull_meV_per_atom": 57, "magnetic_order": "antiferromagnetic"}, "notes_on_the_results": {"notes": ["The highest energy at which Ba 5p holds most of the states is −10.65 eV, and the next band begins 4.85 eV above that.", "The remaining notes are on the crystal's structure and ground state.", "Without a U, the gap in r²SCAN of a compound with moments on an open d shell can be several times too narrow.", "The ground state leaves out spin–orbit coupling, which is strong on Ru, and can change or remove the moments, and with them the order and any gap."]}, "run_times": {"this_property": ["Our DFT code, r²SCAN single point with density of states, 2 runs (40 atoms, 45 k-points, 324-point k-mesh for the density of states, spin-polarised): 6.0 to 6.1 min each on 16 vCPUs (AMD EPYC).", "Of these, the runs added for the analysis of the shells (methods run: r²SCAN) used 95 vCPU-minutes.", "Of these, the runs added for the analysis of the band edges (methods run: r²SCAN) used 97 vCPU-minutes.", "A calculation may also rest on runs that weren't added for it."]}}